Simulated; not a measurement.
{"formula": "RbSmSe2", "space_group": "R-3m", "property": "orbital make-up of the electronic states", "method": {"name": "r²SCAN+rVV10, with Löwdin's projections of the states", "program": "our DFT code", "known_error": "In our tests on 61 crystals, our DFT code and VASP agreed within 0.05 eV on a centre and 1 point on a share nine times in ten, but another choice of orbitals often changes a share by 10 to 60% of itself, and typically moves a centre by 0.1 eV, or by 0.3 for an early metal's d and 0.7 for a metal's p."}, "notes": ["Our DFT code projects the states on free atoms' orbitals, made orthogonal by Löwdin's method, and our own script averages over energy, so counts and shares are approximate.", "A shell's centre is the mean energy of the middle 80% of its filled states, over all its element's atoms, and its marks are the means around their 10% and 90% points. Its count includes its share of the bonds, so a formally empty shell has one too.", "Energies are from the valence-band top, and states are counted down to −17 eV. A shell may have gaps between its marks, so its centre is a mean and needn't be a level. Weight in a distant band can pull a mark far out, and the centre too.", "The shares of the highest filled and the lowest empty state are means over any states that are degenerate with them. Those within 0.3 eV can differ, since a flatter band nearby can outweigh that state.", "The rest of the states lies in shells that aren't named, such as most elements' outer s, or in no orbital, as between the atoms. Most metals' empty p shells aren't projected on, so their neighbours' counts and shares take in part of that weight.", "The d shell of Sm is wide enough to take in part of the neighbours' states, so its weight in the filled states can be too high.", "These states are calculated without spin–orbit coupling, which would split Rb 4p and Se 4p.", "The remaining notes are on the crystal's structure and ground state.", "Sm is calculated as trivalent, with its 4f electrons held in the core, so their moment and levels are left out. Its PAW file is pslibrary's, regenerated with an added f projector that was set by agreement with VASP.", "Sm's empty 4f level may really lie below the conduction band, and narrow the gap.", "The gap in r²SCAN+rVV10 is usually too narrow, unless a real 4f level lies inside it."], "structure": {"cell": {"a": 4.277, "c": 23.718}, "sites": [["Rb", "3a", 0, 0, 0], ["Sm", "3b", 0, 0, 0.5], ["Se", "6c", 0, 0, 0.2337]], "relaxed_in": "r²SCAN+rVV10", "starting_structure": "a measured one from the Crystallography Open Database"}, "values": {"filled_shells": {"Rb 4p": {"electrons_per_atom": 6.0, "centre_eV": -10.38, "lower_mark_eV": -10.8, "upper_mark_eV": -10.2}, "Sm 5d": {"electrons_per_atom": 1.8, "centre_eV": null, "lower_mark_eV": null, "upper_mark_eV": -1.1}, "Se 4p": {"electrons_per_atom": 4.9, "centre_eV": -1.42, "lower_mark_eV": -2.4, "upper_mark_eV": -0.5}}, "shares_within_0.3_eV_of_the_valence_band_top_percent": {"Se 4p": 95, "Sm 5d": 3, "the rest": 2}, "shares_within_0.3_eV_of_the_conduction_band_bottom_percent": {"Sm 5d": 75, "Se 4p": 8, "the rest": 17}, "shares_of_the_highest_filled_state_percent": {"Se 4p": 99, "the rest": 1}, "shares_of_the_lowest_empty_state_percent": {"Sm 5d": 76, "Se 4p": 6, "the rest": 18}}, "ground_state": {"method": "r²SCAN+rVV10", "program": "our DFT code", "energy_above_hull_meV_per_atom": 0, "magnetic_order_without_4f_moments": "none"}, "notes_on_the_results": {"notes": ["Part of Sm 5d lies far down, among the s bands, which pull its lower mark down to −10.0 eV, and can pull its centre too, which comes out at −2.41 eV, so neither is given as a value.", "The highest energy at which Rb 4p holds most of the states is −9.98 eV, and the next band begins 6.95 eV above that."]}, "run_times": {"this_property": ["Our DFT code, r²SCAN+rVV10 single point with density of states (4 atoms, 7×7×7 k-mesh, 15×15×15 k-mesh for the density of states): 11 s on 16 vCPUs (AMD EPYC)."]}}